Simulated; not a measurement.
{"formula": "Ag3OF", "space_group": "C2/m", "property": "electric field gradients and quadrupole couplings", "method": {"name": "r²SCAN", "program": "dft", "known_error": "In our tests on 74 crystals, 83 quadrupole couplings of various elements lay typically 10% from the measured ones, and within 25% four times in five, though small ones can be far off."}, "notes": ["The gradients are for atoms at rest. Vzz is the tensor's principal value of largest size. A coupling is the size of eQVzz/h, for the isotope's tabulated quadrupole moment Q (Stone, IAEA, INDC(NDS)-0833, 2021). A site's number counts its element's sites in the structure's order.", "The remaining notes are on the crystal's structure and ground state.", "r²SCAN puts Cu's and Ag's filled d levels too high, so such a compound's gap is typically 0.8 to 1.5 eV too narrow, and can close."], "caution": "Some of these results are doubtful; see the notes after them.", "values": {"sites": {"Ag1": {"Vzz_1e21_V_per_m2": -10.9, "asymmetry": 0.73}, "Ag2": {"Vzz_1e21_V_per_m2": 9.97, "asymmetry": 0.87}, "Ag3": {"Vzz_1e21_V_per_m2": -10.1, "asymmetry": 0.39}, "O": {"Vzz_1e21_V_per_m2": 1.88, "asymmetry": 0.88, "Vzz_axis": "along b (towards a neighbouring Ag)", "isotope": "17O", "quadrupole_coupling_size_MHz": 1.16, "highest_NQR_line_MHz": 0.313}, "F": {"Vzz_1e21_V_per_m2": -4.29, "asymmetry": 0.75}}}, "structure": {"cell": {"a": 11.05, "b": 4.446, "c": 6.892, "beta": 118.45}, "sites": [["Ag", "4i", 0.0616, 0, 0.3443], ["Ag", "4i", 0.3257, 0, 0.3391], ["Ag", "4i", 0.3448, 0, 0.872], ["O", "4i", 0.4624, 0, 0.6941], ["F", "4i", 0.1736, 0, 0.9711]], "relaxed_in": "r²SCAN", "starting_structure": "a calculated one from the Alexandria database"}, "ground_state": {"method": "r²SCAN", "program": "dft", "energy_above_hull_meV_per_atom": 62, "magnetic_order": "none"}, "notes_on_the_results": {"notes": ["By Löwdin's projections, O's p orbital along the axis of Vzz holds 1.66 electrons, and the two across it 1.70 each on average. These counts move charge from anions to cations, so they compare only between sites with like neighbours, and to about 0.03 electron. In our tests an imbalance of under 0.2 electron followed the gradient poorly.", "At Ag1, Ag2, Ag3 and F, a coarser mesh of k-points may change the gradient by up to a quarter, or by 0.04 × 10²¹ V/m² where it is small.", "Where the asymmetry is near 1, Vzz's sign and axis say little."]}, "run_times": {"this_property": ["r²SCAN single point with electric field gradients, 2 runs (10 atoms): 16 s (1,323 k-points) and 35 s (2,800 k-points) on 16 vCPUs.", "r²SCAN single point (10 atoms, 672 k-points): 13 s on 16 vCPUs (AMD EPYC).", "Together these used 17 vCPU-minutes."]}}